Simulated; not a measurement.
{"formula": "KSi2P3", "space_group": "C2/c", "property": "point defect", "of": {"defect": "P vacancy", "site": ["P", "8f", 0.1487, 0.3197, 0.8162]}, "method": {"name": "r²SCAN supercell at one k-point, searched from several starting structures in PBEsol, corrected for its size, and set against HSE06's band edges", "program": "VASP 6.6.1, with our DFT code for the band edges and the permittivity, and pydefect 0.10.1 for the correction", "known_error": "Seven anion vacancies' levels were 0.6 eV from measured ones on average; formation energies were 0.5 eV off for Schottky and Frenkel pairs, nearly all in halides, and a like calculation of neutral oxygen vacancies was 0.8 eV off."}, "notes": ["The remaining notes are on the crystal's structure and ground state.", "The gap in r²SCAN is typically 20 to 30% too narrow, by our tests."], "structure": {"cell": {"a": 10.17, "b": 10.169, "c": 21.15, "beta": 96.91}, "sites": [["K", "8f", 0.0791, 0.1877, 0.0678], ["K", "8f", 0.1703, 0.4371, 0.432], ["Si", "4e", 0, 0.0605, 0.25], ["Si", "4e", 0, 0.5643, 0.25], ["Si", "8f", 0.0311, 0.1876, 0.874], ["Si", "8f", 0.2191, 0.4376, 0.6265], ["Si", "8f", 0.2481, 0.1876, 0.75], ["P", "8f", 0.0786, 0.3129, 0.5637], ["P", "8f", 0.1019, 0.4306, 0.185], ["P", "8f", 0.1155, 0.0554, 0.6838], ["P", "8f", 0.1345, 0.1942, 0.3151], ["P", "8f", 0.1487, 0.3197, 0.8162], ["P", "8f", 0.1719, 0.0624, 0.9364]], "relaxed_in": "r²SCAN", "starting_structure": "a measured one from the Crystallography Open Database"}, "values": {"host_band_gap_eV": 1.68, "stable_charges": [1, 0, -1], "transition_levels": [{"charges": "+1/0", "above_valence_band_eV": 0.74, "below_conduction_band_eV": 0.94}, {"charges": "0/-1", "above_valence_band_eV": 1.15, "below_conduction_band_eV": 0.54}], "formation_energy_with_fermi_level_at_valence_band_top_eV": {"+1": 1.2, "0": 1.94, "-1": 3.09}, "formation_energy_with_fermi_level_in_mid_gap_eV": 1.94, "growth_for_these_energies": {"favours_the_defect": "most", "chemical_potentials_from_elements_at_0_K_eV": {"P": -0.56}, "in_equilibrium_with": ["elemental Si", "solid K₂SiP₂ from the Materials Project"]}, "opposite_growth": {"chemical_potentials_from_elements_at_0_K_eV": {"P": -0.04}, "in_equilibrium_with": ["solid KP₁₅ from the Materials Project", "solid SiP₂ from the Materials Project"], "adds_to_formation_energy_eV": 0.52}, "unpaired_electrons": {"+1": 0, "0": 1, "-1": 0}, "capture_of_a_carrier": {"charge_before": 1, "captures": "electron", "zero_phonon_line_eV": 0.94, "relaxation_energy_eV": 0.35, "mean_phonon_energy_meV": 30, "huang_rhys_factor": 11.6, "classical_barrier_to_nonradiative_capture_eV": 0.25, "emission_peak_if_radiative_eV": 0.59, "emission_width_at_300_K_eV": 0.33}}, "ground_state": {"method": "r²SCAN", "program": "our DFT code", "energy_above_hull_meV_per_atom": 0, "magnetic_order": "none"}, "notes_on_the_results": {"notes": ["Charges from +3 to −1 were calculated, in a supercell of 96 atoms whose images lie 10.2 Å apart. There, at one mean-value k-point, away from Γ, VASP relaxed 14 defect structures with PBEsol, and then, with r²SCAN, the best at each charge that the defect held. A relaxation stops, often at its first step in the second functional, once it is predicted to gain under 4 meV more in the first or 8 meV in the second, and that gain is counted. One that runs out of steps may have up to 50 meV left. The size correction (after Kumagai and Oba) uses a static permittivity of 8.9 to 11.3 by axis. Of three sites it is on the one that is lowest at a charge of +3, by 0.11 and 0.28 eV in PBEsol. Its other charges were started only there, and on another site its levels may differ. Of the six sites that P has, only three were calculated.", "Aligned by the mean electrostatic potential, HSE06's valence-band top lies 0.31 eV below r²SCAN's, and its conduction-band bottom 0.13 eV above r²SCAN's, whose gap is 1.24 eV with the supercell's settings. Unless it is said below, a deep level stays put while those edges move, so its depth changes by that edge's shift.", "At a charge of +1, its 3 nearest Si (at first 2.26 Å away) move by up to 0.1 Å outwards and 0.3 Å inwards. At a charge of 0, with one unpaired electron and 35% of the atoms' spin on one Si, its 3 nearest Si (at first 2.26 Å away) move by up to 0.4 Å inwards. At a charge of −1, its 3 nearest Si (at first 2.26 Å away) move by 0.1 to 0.7 Å inwards.", "At a charge of +1 the defect can capture an electron from the conduction-band bottom, which frees 0.94 eV. The atoms then move, by 4.7 amu^½ Å in mass-weighted distance, and give 0.35 eV to phonons, so the emission peaks at 0.59 eV. Of that relaxation, 0.05 eV is the correction for the cell's size, mostly for the ions' polarisation beyond it. The motion and its forces are only those within the cell. By the forces that set off that motion, the phonons' mean energy is 30 meV, and so the Huang–Rhys factor is 12. That makes the band 0.24 eV wide at half its height in the cold, and 0.33 eV at 300 K. The two states' parabolas cross 0.25 eV up, which is the classical barrier to capture without light. Any error in HSE06's gap passes into these energies. Stiff modes rule the phonons' mean energy, so the Huang–Rhys factor is a lower bound. In our tests in GaN, this method's emission peaks were 0.15 to 0.9 eV too low."]}, "run_times": {"this_property": ["Our DFT code, r²SCAN single point (48 atoms, 15 k-points): 9 s on 16 vCPUs (AMD EPYC).", "Our DFT code, HSE06 single point with band energies (48 atoms, 9 k-points, bands at 1 k-point): 3.2 min on 32 vCPUs (Intel Xeon).", "Our DFT code, r²SCAN single point with band energies (48 atoms, 18 k-points, bands at 4 k-points): 28 s on 4 vCPUs (Intel Xeon 6975P-C).", "Our DFT code, r²SCAN DFPT Γ-point phonons, permittivity and Born charges with their ground state (48 atoms, 24 k-points, further k-points of its own for the field's response): 5.1 min on 16 vCPUs (AMD EPYC).", "pydefect, finite-size charge corrections, 14 runs: 2 to 3 s each on 4 vCPUs (AMD EPYC), summing to 38 s.", "Its runs, timed or not, include those on the perfect crystal, and any on an element, but not those behind its hull of competing phases."]}}